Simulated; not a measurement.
{"series": "The ions of YH₃₋ₙ(OMe)ₙ, in the gas", "what_changes": "the number of H ligands that OMe replaces, n", "about": "These values are gathered from the members' own records, and the series may have further members that aren't given here. A pair of members is compared in the methods that have both. The methods disagree on it if two put it in opposite orders, each by more than any stated margin, and it's otherwise too close to tell if one is within that margin. Signs are counted likewise. A percentage is null where the mean size is within the margin. Agreement between methods doesn't show that they're right.", "quantities": [{"quantity": "the vertical ionisation energy, in eV", "methods_and_checks": ["Single points in PySCF, in a triple-zeta basis with diffuse functions (quadruple zeta for CCSD(T)), on ωB97X-D3(BJ) structures, with a shared spin–orbit shift and, unless the value is vertical, zero-point energy. A member may never have been made. The check that follows covers only the members that are marked as within it. On 24 measured vertical ionisation energies of transition metals' compounds (d⁰ and d¹⁰ halides and oxides, metallocenes and two carbonyls), ωB97M-V is off by a mean of 0.22 eV (2.3%), which passes the limit of 5% that was set beforehand, as do its trends."], "members": [{"member": "YH3", "ωB97M-V": 9.6, "PBE0-D3(BJ)": 9.22, "r²SCAN-D4": 9.03, "B2GP-PLYP-D3(BJ)": 9.44, "CCSD(T)": 9.58}, {"member": "YH(OMe)2", "ωB97M-V": 9.04, "PBE0-D3(BJ)": 8.59, "r²SCAN-D4": 8.26, "B2GP-PLYP-D3(BJ)": 8.76, "CCSD(T)": 8.89}, {"member": "Y(OMe)3", "ωB97M-V": 9.42, "PBE0-D3(BJ)": 8.72, "r²SCAN-D4": 8.25, "B2GP-PLYP-D3(BJ)": 9.09, "CCSD(T)": 9.5}], "agreement": {"margin": 0.05, "all methods": {"on_each_member's_sign": {"agree": 3, "disagree": 0}, "on_each_pair's_order": {"agree": 2, "disagree": 0, "too_close_to_tell": 1}}, "PBE0-D3(BJ) against ωB97M-V": {"on_each_member's_sign": {"agree": 3, "disagree": 0}, "on_each_pair's_order": {"agree": 3, "disagree": 0}, "mean_difference": -0.51, "mean_absolute_difference_as_percent_of_the_mean_size": 5.5, "mean_absolute_difference_in_changes_between_members_as_percent_of_their_mean_size": 57.1}, "r²SCAN-D4 against ωB97M-V": {"on_each_member's_sign": {"agree": 3, "disagree": 0}, "on_each_pair's_order": {"agree": 2, "disagree": 0, "too_close_to_tell": 1}, "mean_difference": -0.84, "mean_absolute_difference_as_percent_of_the_mean_size": 9.0, "mean_absolute_difference_in_changes_between_members_as_percent_of_their_mean_size": 107.1}, "B2GP-PLYP-D3(BJ) against ωB97M-V": {"on_each_member's_sign": {"agree": 3, "disagree": 0}, "on_each_pair's_order": {"agree": 3, "disagree": 0}, "mean_difference": -0.257, "mean_absolute_difference_as_percent_of_the_mean_size": 2.7, "mean_absolute_difference_in_changes_between_members_as_percent_of_their_mean_size": 30.4}, "CCSD(T) against ωB97M-V": {"on_each_member's_sign": {"agree": 3, "disagree": 0}, "on_each_pair's_order": {"agree": 3, "disagree": 0}, "mean_difference": -0.03, "mean_absolute_difference_as_percent_of_the_mean_size": 0.9, "mean_absolute_difference_in_changes_between_members_as_percent_of_their_mean_size": 41.1}}}, {"quantity": "the adiabatic ionisation energy, in eV", "methods_and_checks": ["Single points in PySCF, in a triple-zeta basis with diffuse functions (quadruple zeta for CCSD(T)), on ωB97X-D3(BJ) structures, with a shared spin–orbit shift and, unless the value is vertical, zero-point energy. A member may never have been made. Each ion has the lowest form that any start reached. Other isomers weren't searched for, and may lie lower. The check that follows covers only the members that are marked as within it. On 23 measured adiabatic ionisation energies of transition metals' compounds (small oxides, carbonyls, Cp compounds and three monofluorides), ωB97M-V is off by a mean of 0.22 eV (2.9%), which passes the limit of 5% that was set beforehand, as do its trends."], "members": [{"member": "YH3", "note": "YH3⁺ has 1 new H–H contact at a bonding distance (0.78 Å). So this value isn't comparable with an intact ion's.", "ωB97M-V": 7.47, "PBE0-D3(BJ)": 7.31, "r²SCAN-D4": 7.27, "B2GP-PLYP-D3(BJ)": 7.4, "CCSD(T)": 7.56}, {"member": "YH(OMe)2", "note": "YH(OMe)2⁺ has 1 new O–H contact at a bonding distance (0.97 Å). So this value isn't comparable with an intact ion's.", "ωB97M-V": 7.41, "PBE0-D3(BJ)": 7.22, "r²SCAN-D4": 7.24, "B2GP-PLYP-D3(BJ)": 7.26, "CCSD(T)": 7.37}, {"member": "Y(OMe)3", "note": "In r²SCAN-D4 the adiabatic ionisation energy is above the vertical one, by up to 0.13 eV in electronic energy, which a method's own lowest structures and states couldn't give. These are single points on ωB97X-D3(BJ)'s, so at least one of the two values is poor there.", "ωB97M-V": 8.71, "PBE0-D3(BJ)": 8.52, "r²SCAN-D4": 8.32, "B2GP-PLYP-D3(BJ)": 8.77, "CCSD(T)": 8.86}], "agreement": {"margin": 0.05, "all methods": {"on_each_member's_sign": {"agree": 3, "disagree": 0}, "on_each_pair's_order": {"agree": 2, "disagree": 0, "too_close_to_tell": 1}}, "PBE0-D3(BJ) against ωB97M-V": {"on_each_member's_sign": {"agree": 3, "disagree": 0}, "on_each_pair's_order": {"agree": 3, "disagree": 0}, "mean_difference": -0.18, "mean_absolute_difference_as_percent_of_the_mean_size": 2.3, "mean_absolute_difference_in_changes_between_members_as_percent_of_their_mean_size": 2.3}, "r²SCAN-D4 against ωB97M-V": {"on_each_member's_sign": {"agree": 3, "disagree": 0}, "on_each_pair's_order": {"agree": 2, "disagree": 0, "too_close_to_tell": 1}, "mean_difference": -0.253, "mean_absolute_difference_as_percent_of_the_mean_size": 3.2, "mean_absolute_difference_in_changes_between_members_as_percent_of_their_mean_size": 16.9}, "B2GP-PLYP-D3(BJ) against ωB97M-V": {"on_each_member's_sign": {"agree": 3, "disagree": 0}, "on_each_pair's_order": {"agree": 3, "disagree": 0}, "mean_difference": -0.0533, "mean_absolute_difference_as_percent_of_the_mean_size": 1.2, "mean_absolute_difference_in_changes_between_members_as_percent_of_their_mean_size": 16.2}, "CCSD(T) against ωB97M-V": {"on_each_member's_sign": {"agree": 3, "disagree": 0}, "on_each_pair's_order": {"agree": 3, "disagree": 0}, "mean_difference": 0.0667, "mean_absolute_difference_as_percent_of_the_mean_size": 1.2, "mean_absolute_difference_in_changes_between_members_as_percent_of_their_mean_size": 14.6}}}, {"quantity": "the adiabatic electron affinity, in eV", "methods_and_checks": ["Single points in PySCF, in a triple-zeta basis with diffuse functions (quadruple zeta for CCSD(T)), on ωB97X-D3(BJ) structures, with a shared spin–orbit shift and, unless the value is vertical, zero-point energy. A member may never have been made. Each ion has the lowest form that any start reached. Other isomers weren't searched for, and may lie lower. The check that follows covers only the members that are marked as within it. On 36 measured adiabatic electron affinities of transition metals' compounds (mostly oxides and carbonyls, with only two halides), ωB97M-V is off by a mean of 0.20 eV (9.8%), which passes the limit of 12% that was set beforehand, as do its trends."], "members": [{"member": "YH3", "ωB97M-V": 0.72, "PBE0-D3(BJ)": 0.9, "r²SCAN-D4": 0.97, "B2GP-PLYP-D3(BJ)": 0.84, "CCSD(T)": 0.89}, {"member": "YH(OMe)2", "ωB97M-V": 0.41, "PBE0-D3(BJ)": 0.61, "r²SCAN-D4": 0.65, "B2GP-PLYP-D3(BJ)": 0.52, "CCSD(T)": 0.57}, {"member": "Y(OMe)3", "ωB97M-V": 0.32, "PBE0-D3(BJ)": 0.51, "r²SCAN-D4": 0.54, "B2GP-PLYP-D3(BJ)": 0.42, "CCSD(T)": 0.47}], "agreement": {"margin": 0.05, "all methods": {"on_each_member's_sign": {"agree": 3, "disagree": 0}, "on_each_pair's_order": {"agree": 3, "disagree": 0}}, "PBE0-D3(BJ) against ωB97M-V": {"on_each_member's_sign": {"agree": 3, "disagree": 0}, "on_each_pair's_order": {"agree": 3, "disagree": 0}, "mean_difference": 0.19, "mean_absolute_difference_as_percent_of_the_mean_size": 39.3, "mean_absolute_difference_in_changes_between_members_as_percent_of_their_mean_size": 5.0}, "r²SCAN-D4 against ωB97M-V": {"on_each_member's_sign": {"agree": 3, "disagree": 0}, "on_each_pair's_order": {"agree": 3, "disagree": 0}, "mean_difference": 0.237, "mean_absolute_difference_as_percent_of_the_mean_size": 49.0, "mean_absolute_difference_in_changes_between_members_as_percent_of_their_mean_size": 7.5}, "B2GP-PLYP-D3(BJ) against ωB97M-V": {"on_each_member's_sign": {"agree": 3, "disagree": 0}, "on_each_pair's_order": {"agree": 3, "disagree": 0}, "mean_difference": 0.11, "mean_absolute_difference_as_percent_of_the_mean_size": 22.8, "mean_absolute_difference_in_changes_between_members_as_percent_of_their_mean_size": 5.0}, "CCSD(T) against ωB97M-V": {"on_each_member's_sign": {"agree": 3, "disagree": 0}, "on_each_pair's_order": {"agree": 3, "disagree": 0}, "mean_difference": 0.16, "mean_absolute_difference_as_percent_of_the_mean_size": 33.1, "mean_absolute_difference_in_changes_between_members_as_percent_of_their_mean_size": 5.0}}}, {"quantity": "the peak of the total cross section for ionisation by electrons, in Å²", "methods_and_checks": ["The binary-encounter-Bethe (BEB) model, on PySCF's Hartree–Fock orbitals with its threshold moved to DFT's ionisation energy, or on G₀W₀'s levels from ωB97X-D3(BJ). Both have core potentials beyond Ne. On 1 measured peak cross section of a transition metal's compound, BEB on Hartree–Fock's levels is off by 0.30 Å² (2.0%), but that is too few to judge."], "members": [{"member": "YH3", "BEB on Hartree–Fock's levels": 6.95, "BEB on G₀W₀'s levels": 7.14}, {"member": "YH(OMe)2", "BEB on Hartree–Fock's levels": 13.4, "BEB on G₀W₀'s levels": 15.3}, {"member": "Y(OMe)3", "BEB on Hartree–Fock's levels": 17.7, "BEB on G₀W₀'s levels": 20.0}], "agreement": {"BEB on G₀W₀'s levels against BEB on Hartree–Fock's levels": {"on_each_member's_sign": {"agree": 3, "disagree": 0}, "on_each_pair's_order": {"agree": 3, "disagree": 0}, "mean_difference": 1.46, "mean_absolute_difference_as_percent_of_the_mean_size": 11.5, "mean_absolute_difference_in_changes_between_members_as_percent_of_their_mean_size": 19.6}}}, {"quantity": "the mean static electronic polarisability, in Å³", "methods_and_checks": ["ωB97M-V without its VV10 term, in PySCF, with all electrons in x2c-TZVPPall and diffuse functions. The polarisability is the electronic part alone, from the dipole in small static fields. The check that follows covers only the members that are marked as within it. On 16 measured polarisabilities (of hydrides, halides, three metallocenes and OsO4), ωB97M-V is off by a mean of 0.31 Å³ (3.6%), which passes the limit of 6% that was set beforehand, as do its trends."], "members": [{"member": "YH3", "ωB97M-V": 7.7}, {"member": "YH(OMe)2", "ωB97M-V": 11.8}, {"member": "Y(OMe)3", "ωB97M-V": 13.6}]}]}